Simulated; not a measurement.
{"material": "amorphous SiO₂/largely crystalline HfO₂ with an oxide layer of 75% Al and 25% Sr", "family": "dipole layers between amorphous silica and largely crystalline hafnia", "design": {"dopant": "Al", "codopant": "Sr", "share": 25}, "added_cations_1e14_per_cm2": {"Al": 5.44, "Sr": 1.81}, "method": "Learned potentials made this structure. NEP89 quenched the two films, and PET-MAD relaxed them, and then, with every mass set to 25 u, melted the middle of the stack at 5000 K, held it at 3200 K for 4.5 ps, cooled it to 1400 K in 9 ps and then to 100 K, and relaxed it. r²SCAN at 500 eV (PAW, Γ point, dipole correction) then relaxed it for up to 12 steps, towards 0.12 eV/Å. Atoms tagged 0 stayed where the potentials put them, and those tagged 2 moved as one body. The undoped stacks' and crystalline oxides' values were calculated beforehand in the DFT code, with the same PAW files. A threshold shift is the vacuum step of a blank, which is the same stack with a layer of HfO₂, less this stack's.", "check_against_measurements": "This method missed its check: for six elements, differences between mean shifts were 0.32 V off, where 0.25 was allowed and predicting no change gives 0.44. That supports a large change's direction, and not its size. The other quantities are unchecked. Measured with Al alone, in other stacks: +40 mV for each 10¹⁴/cm² (Suarez-Segovia et al., IEEE Electron Device Letters), and +0.12 V for 0.56 nm of its oxide (Zheng et al., IEEE Transactions on Electron Devices, 2022). Measured with Sr alone, in other stacks: the most negative of five caps of unknown dose (Kirsch et al., Applied Physics Letters, 2008), whose shifts were 0.25 to 0.6 V in size (Sivasubramani et al., VLSI Symposium 2007).", "limits": "There is no silicon channel, gate metal or fixed charge, and the layer was put at the interface by hand. The potentials have no explicit long-range electrostatics. PET-MAD's energies favour large dipoles more than r²SCAN's do, so it probably exaggerates differences between layers. The slab's free faces can set its gap. The melt's height is fixed by an assumed volume for each oxide, which the added thickness mostly repeats.", "note": "This is one small glass. Its step scatters from glass to glass by 0.6 to 1.2 V, depending on the layer, so only the mean of many is a prediction. A state's shares are as the DFT code divides it among the atoms, and another division would give other shares.", "zero_of_the_shifts": "The blank only adds HfO₂ to HfO₂, which should shift nothing, yet its vacuum step lies 0.26 ± 0.05 V from that of the stack with no layer, for an unknown cause. So the zero of these shifts is unsure by about that much, and those from the blank were mostly more negative than the measured ones. This layer's mean shift is negative from the blank and positive from the stack with no layer, so the calculation doesn't show which way it moves a threshold.", "threshold_shift_of_all_cells_V": {"mean": -0.218, "standard_error": 0.081, "cells": 128, "mean_from_the_stack_with_no_layer": 0.046}, "r2SCAN": {"vacuum_step_hafnia_less_silica_eV": -0.084, "slab_gap_eV": 4.194, "highest_filled_state_shares": {"Si": 0.0, "O": 0.95, "Hf": 0.05, "Al": 0.0, "Sr": 0.0}, "lowest_empty_state_shares": {"Si": 0.22, "O": 0.69, "Hf": 0.03, "Al": 0.02, "Sr": 0.04}, "threshold_shift_V": -1.164, "largest_force_left_eV_per_angstrom": 0.268, "dopants": {"Al": {"effective_coordination_number": 4.08, "oxygen_bond_angstrom": 1.77, "share_of_its_oxygens_on_Si": 0.5, "share_of_its_oxygens_on_Hf": 0.59}, "Sr": {"effective_coordination_number": 4.6, "oxygen_bond_angstrom": 2.515, "share_of_its_oxygens_on_Si": 0.75, "share_of_its_oxygens_on_Hf": 0.25}}, "Si_O_Si_bridges": 41, "oxygens_on_one_Si": 14, "O_O_bonds": 0}, "structure_from_the_learned_potentials": {"cell_angstrom": [10.5, 10.5, 29.0], "elements": "Si O O O O O O Si O Si O O Si O Si Si O O O O O O O Si O Si Si Si O Si O O Si O Si O O O Si Si O O O O O O Si Si O O O O O O Si Si O O O O O Si Si O O O O Si O Si O Si Hf O O Hf O O Hf Hf Hf O O Hf O O Hf O O O O O O Hf Hf O O Hf O O O O O O O O Hf O O Hf O O Hf Hf O O Hf O O O O O O Hf O Hf O O O Hf O O O Hf Hf Hf Hf O O O O O Hf Hf O O Al Sr O Al O O O O O O Al Al O Sr Al O Al", "tags": "1110101010101110100110010101011000111110100101100001110011010011010000012111122211122211212122121112111211122212212212112221211112122121212122221111111111111111111", "positions_angstrom": [[8.365, 3.46, 11.826], [2.821, 0.027, 11.223], [1.68, 5.435, 18.02], [4.388, 4.452, 6.312], [2.667, 8.137, 12.036], [7.135, 4.186, 6.245], [1.915, 2.396, 12.047], [8.097, 5.47, 6.621], [7.167, 2.451, 12.342], [2.338, 1.19, 6.056], [6.306, 1.354, 10.076], [5.652, 2.505, 7.689], [5.738, 7.422, 9.861], [7.062, 6.5, 10.117], [0.227, 5.968, 15.427], [0.326, 8.301, 8.681], [8.448, 9.205, 11.915], [5.387, 7.601, 8.29], [7.51, 8.94, 7.223], [6.155, 8.865, 10.485], [2.483, 5.557, 11.863], [2.685, 3.723, 8.024], [7.8, 0.941, 7.814], [0.573, 2.926, 11.177], [9.202, 10.196, 5.668], [6.084, 1.443, 11.685], [0.176, 9.542, 5.999], [3.533, 6.758, 11.995], [9.549, 5.746, 5.92], [3.169, 1.581, 11.332], [10.156, 7.082, 11.861], [5.148, 8.707, 6.028], [6.307, 1.23, 8.461], [0.181, 9.492, 7.613], [1.918, 9.205, 11.107], [8.558, 4.617, 12.9], [9.557, 8.364, 9.673], [4.504, 6.817, 10.699], [7.373, 5.12, 9.344], [5.132, 10.328, 6.284], [9.625, 2.332, 11.747], [1.743, 5.409, 6.084], [5.978, 4.854, 8.526], [4.227, 6.495, 13.431], [0.517, 6.892, 7.891], [3.452, 2.064, 9.819], [4.745, 8.717, 16.478], [0.481, 6.482, 6.317], [0.49, 7.967, 5.531], [2.345, 2.781, 5.599], [3.814, 0.568, 5.739], [5.925, 8.139, 15.569], [1.66, 8.609, 9.612], [0.264, 4.459, 11.34], [2.765, 4.144, 6.454], [6.256, 7.944, 6.959], [7.879, 3.981, 10.37], [5.468, 2.394, 15.15], [8.501, 5.274, 8.196], [4.561, 1.878, 12.098], [6.557, 0.323, 5.621], [7.849, 10.387, 6.552], [6.817, 9.037, 11.946], [0.425, 9.576, 11.672], [1.267, 0.123, 5.427], [0.901, 2.447, 9.664], [5.297, 0.058, 7.91], [2.272, 2.344, 8.77], [1.971, 1.234, 7.64], [5.749, 4.013, 7.135], [7.004, 6.656, 6.34], [9.746, 8.48, 11.282], [9.983, 2.188, 23.138], [4.71, 0.318, 19.433], [7.237, 3.833, 19.922], [0.336, 5.79, 19.446], [1.957, 0.57, 19.918], [3.585, 3.936, 23.565], [2.143, 7.435, 22.043], [4.734, 5.684, 23.131], [3.212, 3.997, 18.303], [4.001, 4.532, 16.352], [6.757, 4.806, 17.78], [9.981, 5.687, 23.146], [5.983, 5.686, 21.546], [6.025, 0.434, 23.512], [0.456, 2.314, 19.401], [9.885, 4.023, 19.844], [8.834, 7.438, 23.573], [6.817, 1.647, 17.584], [8.837, 0.444, 23.573], [1.851, 2.26, 17.909], [8.834, 3.935, 23.568], [4.732, 9.182, 23.136], [0.709, 9.369, 19.452], [0.733, 9.18, 21.561], [2.092, 9.34, 17.977], [5.924, 4.035, 16.088], [9.98, 7.825, 19.042], [0.776, 3.938, 23.511], [6.839, 7.336, 19.896], [4.697, 3.828, 19.714], [9.21, 5.709, 18.123], [3.261, 9.184, 21.749], [7.675, 9.131, 17.939], [6.51, 7.852, 12.924], [2.615, 7.269, 17.785], [8.512, 2.188, 21.749], [0.777, 0.437, 23.511], [7.398, 7.437, 22.039], [9.305, 2.758, 17.851], [3.585, 7.435, 23.563], [9.984, 9.186, 23.148], [5.811, 5.543, 19.444], [8.512, 9.189, 21.762], [3.257, 5.685, 21.748], [8.717, 0.502, 17.14], [0.74, 2.186, 21.555], [1.922, 3.85, 19.953], [7.189, 0.487, 19.97], [0.731, 5.69, 21.559], [3.264, 2.184, 21.754], [6.026, 3.942, 23.511], [5.857, 2.065, 19.377], [3.586, 0.433, 23.567], [6.257, 9.241, 19.379], [9.821, 1.494, 15.664], [9.113, 6.402, 15.268], [4.846, 8.472, 18.098], [7.399, 0.438, 22.045], [1.852, 7.448, 19.839], [8.51, 5.688, 21.758], [6.025, 7.432, 23.507], [9.066, 7.74, 17.24], [7.396, 3.938, 22.039], [3.179, 0.633, 18.18], [4.732, 2.185, 23.144], [4.075, 6.017, 18.597], [5.986, 2.192, 21.561], [6.395, 5.509, 14.694], [0.775, 7.437, 23.521], [5.986, 9.181, 21.554], [2.147, 3.935, 22.038], [2.148, 0.434, 22.04], [4.561, 10.382, 16.432], [7.408, 0.244, 15.553], [0.77, 5.844, 12.246], [8.86, 0.55, 13.732], [1.0, 5.965, 13.995], [8.117, 5.148, 14.483], [10.032, 0.449, 18.942], [0.691, 7.081, 16.508], [0.343, 4.365, 15.766], [9.758, 9.388, 16.516], [3.43, 7.865, 16.075], [8.091, 3.768, 15.554], [9.644, 3.146, 16.141], [5.948, 1.019, 16.093], [4.374, 2.28, 17.838], [2.913, 4.37, 14.219], [8.464, 4.176, 18.642], [6.383, 0.034, 12.437], [5.683, 7.072, 14.22]]}, "structure_after_r2SCAN": {"cell_angstrom": [10.5, 10.5, 29.0], "elements": "Si O O O O O O Si O Si O O Si O Si Si O O O O O O O Si O Si Si Si O Si O O Si O Si O O O Si Si O O O O O O Si Si O O O O O O Si Si O O O O O Si Si O O O O Si O Si O Si Hf O O Hf O O Hf Hf Hf O O Hf O O Hf O O O O O O Hf Hf O O Hf O O O O O O O O Hf O O Hf O O Hf Hf O O Hf O O O O O O Hf O Hf O O O Hf O O O Hf Hf Hf Hf O O O O O Hf Hf O O Al Sr O Al O O O O O O Al Al O Sr Al O Al", "tags": "1110101010101110100110010101011000111110100101100001110011010011010000012111122211122211212122121112111211122212212212112221211112122121212122221111111111111111111", "positions_angstrom": [[8.347, 3.352, 11.75], [2.752, 0.036, 11.197], [1.708, 4.833, 17.922], [4.388, 4.452, 6.312], [2.805, 8.155, 12.012], [7.135, 4.186, 6.245], [1.889, 2.423, 12.007], [8.097, 5.47, 6.621], [7.134, 2.365, 12.29], [2.338, 1.19, 6.056], [6.273, 1.284, 10.074], [5.652, 2.505, 7.689], [5.699, 7.348, 9.86], [7.045, 6.453, 10.133], [0.127, 5.536, 15.456], [0.326, 8.301, 8.681], [8.398, 9.192, 11.899], [5.387, 7.601, 8.29], [7.51, 8.94, 7.223], [6.074, 8.775, 10.531], [2.318, 5.613, 11.821], [2.685, 3.723, 8.024], [7.8, 0.941, 7.814], [0.531, 2.888, 11.126], [9.202, 10.196, 5.668], [6.03, 1.352, 11.681], [0.176, 9.542, 5.999], [3.496, 6.681, 11.924], [9.549, 5.746, 5.92], [3.131, 1.574, 11.32], [10.036, 7.033, 11.912], [5.148, 8.707, 6.028], [6.307, 1.23, 8.461], [0.181, 9.492, 7.613], [1.929, 9.161, 11.117], [8.564, 4.49, 12.836], [9.567, 8.348, 9.686], [4.441, 6.673, 10.6], [7.374, 5.092, 9.344], [5.132, 10.328, 6.284], [9.601, 2.239, 11.667], [1.743, 5.409, 6.084], [5.978, 4.854, 8.526], [4.281, 6.255, 13.273], [0.517, 6.892, 7.891], [3.449, 2.065, 9.815], [4.72, 8.107, 16.427], [0.481, 6.482, 6.317], [0.49, 7.967, 5.531], [2.345, 2.781, 5.599], [3.814, 0.568, 5.739], [5.953, 7.553, 15.583], [1.666, 8.582, 9.61], [0.176, 4.416, 11.226], [2.765, 4.144, 6.454], [6.256, 7.944, 6.959], [7.847, 3.894, 10.309], [5.725, 1.719, 15.081], [8.501, 5.274, 8.196], [4.526, 1.835, 12.094], [6.557, 0.323, 5.621], [7.849, 10.387, 6.552], [6.778, 8.936, 11.979], [0.44, 9.468, 11.708], [1.267, 0.123, 5.427], [0.884, 2.412, 9.621], [5.297, 0.058, 7.91], [2.272, 2.344, 8.77], [1.971, 1.234, 7.64], [5.749, 4.013, 7.135], [7.004, 6.656, 6.34], [9.713, 8.444, 11.311], [9.963, 1.584, 23.055], [4.673, -0.281, 19.374], [7.223, 3.245, 19.835], [0.373, 5.193, 19.398], [1.916, -0.044, 19.812], [3.565, 3.333, 23.481], [2.122, 6.831, 21.96], [4.713, 5.081, 23.047], [3.224, 3.381, 18.215], [4.005, 3.865, 16.19], [6.768, 4.147, 17.647], [9.961, 5.083, 23.063], [5.963, 5.082, 21.462], [6.005, -0.169, 23.429], [0.473, 1.762, 19.379], [9.875, 3.444, 19.786], [8.813, 6.834, 23.49], [6.871, 1.005, 17.587], [8.816, -0.16, 23.489], [1.854, 1.668, 17.841], [8.814, 3.332, 23.485], [4.712, 8.578, 23.053], [0.583, 8.834, 19.222], [0.712, 8.576, 21.478], [2.133, 8.759, 17.902], [5.914, 3.443, 15.954], [9.895, 7.144, 19.26], [0.756, 3.335, 23.428], [6.812, 6.72, 19.774], [4.686, 3.224, 19.64], [9.188, 5.132, 18.085], [3.24, 8.58, 21.666], [7.592, 8.535, 17.886], [6.51, 7.724, 12.941], [2.658, 6.677, 17.768], [8.492, 1.584, 21.666], [0.756, -0.167, 23.428], [7.378, 6.833, 21.956], [9.285, 2.224, 17.755], [3.565, 6.831, 23.48], [9.964, 8.582, 23.065], [5.827, 4.918, 19.358], [8.491, 8.585, 21.678], [3.237, 5.082, 21.664], [8.769, 0.002, 17.223], [0.719, 1.582, 21.472], [1.934, 3.288, 19.869], [7.145, -0.136, 19.896], [0.711, 5.086, 21.476], [3.244, 1.58, 21.671], [6.006, 3.338, 23.428], [5.835, 1.454, 19.325], [3.565, -0.171, 23.484], [6.18, 8.642, 19.335], [9.874, 0.926, 15.701], [9.007, 5.948, 15.373], [4.763, 7.85, 18.049], [7.379, -0.166, 21.961], [1.852, 6.854, 19.719], [8.49, 5.084, 21.675], [6.005, 6.828, 23.424], [9.002, 7.142, 17.45], [7.376, 3.334, 21.956], [3.156, 0.03, 18.11], [4.712, 1.581, 23.06], [4.127, 5.371, 18.447], [5.966, 1.588, 21.477], [6.355, 5.016, 14.58], [0.755, 6.834, 23.438], [5.966, 8.577, 21.471], [2.127, 3.331, 21.955], [2.128, -0.17, 21.957], [4.597, 9.771, 16.386], [7.537, -0.408, 15.606], [0.609, 5.749, 12.25], [8.567, 0.585, 13.794], [0.828, 5.687, 13.992], [8.096, 4.713, 14.481], [9.918, 0.027, 19.116], [0.636, 6.576, 16.575], [0.307, 3.914, 15.662], [10.011, 8.843, 17.263], [3.422, 7.242, 15.983], [8.169, 3.181, 15.314], [9.691, 2.624, 16.078], [6.032, 0.353, 16.113], [4.406, 1.67, 17.75], [2.866, 4.316, 14.151], [8.462, 3.594, 18.595], [6.296, -0.06, 12.444], [5.766, 6.67, 14.116]]}, "run_times": ["melt and quench of 2 cells with the learned potential PET-MAD, 64 runs (163 atoms): 3,071 to 5,896 s each on 4 vCPUs (AMD EPYC, Intel Xeon).", "r²SCAN relaxation, 128 runs (163 atoms): 116 to 960 s each on 16 vCPUs (AMD EPYC, Intel Xeon).", "HSE06 single point, 4 runs (163 atoms): 497 to 855 s each on 16 vCPUs (AMD EPYC, Intel Xeon)."]}